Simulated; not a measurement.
{"formula": "PuPdPb", "space_group": "P6_3/mmc", "property": "band gap", "method": {"name": "HSE06, without phonons or spin–orbit coupling", "program": "our DFT code", "known_error": "In our tests HSE06 closed several narrow gaps, of up to 0.3 eV, and an optical one of 0.75 eV. A zero can also be false where the real crystal has a lower symmetry."}, "notes": ["The remaining notes are on the crystal's structure and ground state.", "A partly filled 5f shell has several states in r²SCAN, and a calculation can end in one that is up to 0.1 eV per atom above the lowest, with another gap and another ranking of the magnetic orders. In our tests, r²SCAN's volumes for metals with moments on plutonium ran from 6% too small to 10% too large.", "The ground state's moments on plutonium are the spins alone, without the orbital moments that spin–orbit coupling brings. The real moments on plutonium, and their order, may be quite different, and in many such metals they vanish.", "DFT can miss strong correlation in the 5f bands of plutonium, so the real states at the Fermi level may be quite different.", "r²SCAN can give a metal moments that are too large, or that the real one lacks, and can choose the wrong order."], "caution": "Some of these results are doubtful; see the notes after them.", "values": {"band_gap_eV": 0.0}, "structure": {"cell": {"a": 5.014, "c": 6.202}, "sites": [["Pu", "2a", 0, 0, 0], ["Pd", "2c", "1/3", "2/3", 0.25], ["Pb", "2d", "1/3", "2/3", 0.75]], "relaxed_in": "r²SCAN", "starting_structure": "a calculated one from the Alexandria database"}, "ground_state": {"method": "r²SCAN", "program": "our DFT code", "energy_above_hull_meV_per_atom": 3, "band_gap_eV": 0.0, "band_gap_with_spin_orbit_eV": 0.0, "magnetic_order": "antiferromagnetic"}, "repeats": [{"of": "relaxation and ground state", "report": ["VASP relaxed PuPdPb again in r²SCAN, from our DFT code's structure but with its own starting spins, with VASP's own PAW files and energies of the elements. Our DFT code's values are in brackets.", "It has space group P6_3/mmc, with a = 5.039 Å (5.014 Å), c = 6.041 Å (6.202 Å).", "Formation energy: −0.555 eV per atom (−0.573).", "Volume: 22.14 Å³ per atom (22.50).", "Gap in r²SCAN: 0.00 eV (0.00).", "Net moment: 5.56 μB per formula unit (0.00).", "Largest site moment: 5.08 μB (5.21).", "Magnetism: ferromagnetic, with a net moment of 5.56 μB per formula unit (μ₀M = 0.975 T). The moments within atomic spheres, whose radii are about 0.4 of each atom's shortest bond and so grow with it, are Pu 5.08, Pb −0.03 μB.", "This is the lowest state found from seven collinear starts. On the structure relaxed from parallel spins, rougher runs with fewer k-points give the states these energies in meV per Pu, by the share of Pu–Pu pairs that are opposed: parallel, 0; none at 3.02 Å and 2/3 at 5.04 Å, +33; none at 3.02 Å and 1/3 at 5.04 Å, +61; half at 3.02 Å and 2/3 at 5.04 Å, +171; all at 3.02 Å and 2/3 at 5.04 Å, +203. With each relaxed and with the full k-points, the best other state lies 36 meV per Pu higher. The list leaves out further states, from +216 up.", "The fillings of the 5f orbitals in these states weren't compared, so some of the difference between them may not be a coupling of the spins. A test from parallel spins can end in the filling that they have here, and so can't rule that out.", "The gap in HSE06 hasn't been repeated, since VASP can't start from the orbitals that the ground state's state needed."], "run_times": {"this_calculation": ["The learned potential PET-OMat, finite-difference Hessian to precondition DFT's relaxation, 4 runs: from 8 s to 16 s (both of those: 12 atoms) on 4 vCPUs, summing to 45 s."]}}], "notes_on_the_results": {"notes": ["HSE06's state is the lower of two that were found with the d or f orbitals filled differently, by 4 meV per atom.", "The remaining notes are on the crystal's structure and ground state.", "In its magnetic order, a distortion strains the crystal by up to 0.6%, which is averaged out in the structure that is given."]}, "run_times": {"this_property": ["Our DFT code, HSE06 single point with band energies (12 atoms, 64 k-points, bands at 7 k-points, spin-polarised): 30 min on 16 vCPUs (AMD EPYC).", "Our DFT code, HSE06 single point with band energies (12 atoms, 64 k-points, bands at 7 k-points, spin-polarised): 13 min on 32 vCPUs (Intel Xeon).", "Our DFT code, PBEsol+U single point, 3 runs (12 atoms, 12 k-points, spin-polarised): 22 s to 1.8 min each on 4 vCPUs (Intel Xeon), summing to 2.7 min.", "Our DFT code, PBEsol+U search for the lowest filling of the orbitals (12 atoms, 12 k-points, spin-polarised, light settings): 1.7 min on 4 vCPUs (Intel Xeon).", "Together these used 15 vCPU-hours."]}}